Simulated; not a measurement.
{"formula": "CaSi", "space_group": "Cmcm", "property": "electric field gradients and quadrupole couplings", "method": {"name": "r²SCAN", "program": "dft", "known_error": "In our tests on 74 crystals, 83 quadrupole couplings of various elements lay typically 10% from the measured ones, and within 25% four times in five, though small ones can be far off."}, "notes": ["The gradients are for atoms at rest. Vzz is the tensor's principal value of largest size. A coupling is the size of eQVzz/h, for the isotope's tabulated quadrupole moment Q (Stone, IAEA, INDC(NDS)-0833, 2021)."], "caution": "Some of these results are doubtful; see the notes after them.", "values": {"sites": {"Ca": {"Vzz_1e21_V_per_m2": -0.81, "asymmetry": 0.21, "Vzz_axis": "along c", "isotope": "43Ca", "quadrupole_coupling_size_MHz": 0.803, "highest_NQR_line_MHz": 0.171}, "Si": {"Vzz_1e21_V_per_m2": -3.05, "asymmetry": 0.93}}}, "structure": {"cell": {"a": 4.546, "b": 10.69, "c": 3.902}, "sites": [["Ca", "4c", 0, 0.1383, 0.25], ["Si", "4c", 0, 0.4314, 0.25]], "relaxed_in": "r²SCAN", "starting_structure": "a measured one from the Crystallography Open Database"}, "ground_state": {"method": "r²SCAN", "program": "dft", "energy_above_hull_meV_per_atom": 0, "magnetic_order": "none"}, "notes_on_the_results": {"notes": ["At Si, a coarser mesh of k-points may change the gradient by up to a quarter, or by 0.04 × 10²¹ V/m² where it is small.", "Where the asymmetry is near 1, Vzz's sign and axis say little."]}, "run_times": {"this_property": ["r²SCAN single point with electric field gradients, 2 runs (4 atoms): 5 s (4,320 k-points) and 8 s (10,890 k-points) on 16 vCPUs (AMD EPYC)."]}}